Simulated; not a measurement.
{"formula": "Ra3MnThS6", "space_group": "R-3c", "property": "electric field gradients and quadrupole couplings", "method": {"name": "r²SCAN+rVV10", "program": "dft", "known_error": "In our tests on 74 crystals, none a known magnet or with a U, 83 quadrupole couplings lay typically 10% from the measured ones, but small ones can be far off, and in four salts with nearly degenerate d orbitals Fe's Mössbauer splittings were mostly 1.6 to 3 times too large."}, "notes": ["The gradients are for atoms at rest. Vzz is the tensor's principal value of largest size. A coupling is the size of eQVzz/h, for the isotope's tabulated quadrupole moment Q (Stone, IAEA, INDC(NDS)-0833, 2021).", "Spin–orbit coupling is left out, which can move the gradients at and beside Th. In our tests it moved some heavy elements' by next to nothing, and Bi's in Bi₂Se₃ by over half.", "We haven't compared a gradient at Ra and Th with measurement, so the known error doesn't cover it.", "The gradients are those of the magnetic state, whose order, uneven filling of the orbitals or slight distortion can give a site a gradient or an asymmetry that the structure's symmetry forbids. Where it makes a site's atoms differ, the largest is given. An NQR line leaves out the hyperfine field of that order, which would split it.", "The remaining notes are on the crystal's structure and ground state.", "Nearly all the compounds of Ra from which the hull is built are copies of like elements' compounds, so a missing competing phase is likelier than usual.", "Without a U, the gap in r²SCAN+rVV10 of a compound with moments on an open d shell can be several times too narrow.", "r²SCAN+rVV10 can choose the wrong magnetic order, or give one to a crystal that really has none."], "caution": "The crystal's structure or ground state is in some doubt; see the notes after the results.", "structure": {"cell": {"a": 12.376, "c": 13.948}, "sites": [["Ra", "18e", 0.3794, 0, 0.25], ["Mn", "6b", 0, 0, 0], ["Th", "6a", 0, 0, 0.25], ["S", "36f", 0.0257, 0.1789, 0.3838]], "relaxed_in": "r²SCAN+rVV10", "starting_structure": "a guess, made by putting other elements into another crystal's structure, with its cell estimated from like compounds, by learned potentials and a fit to DFT's volumes"}, "values": {"sites": {"Ra": {"Vzz_1e21_V_per_m2": 13.6, "asymmetry": 0.14}, "Mn": {"Vzz_1e21_V_per_m2": -0.71, "asymmetry": 0.0, "Vzz_axis": "along c", "isotope": "55Mn", "quadrupole_coupling_size_MHz": 5.69, "highest_NQR_line_MHz": 1.71}, "Th": {"Vzz_1e21_V_per_m2": -47.1, "asymmetry": 0.0, "isotope": "229Th", "quadrupole_coupling_size_MHz": 3539, "highest_NQR_line_MHz": 1062}, "S": {"Vzz_1e21_V_per_m2": 1.57, "asymmetry": 0.44, "isotope": "33S", "quadrupole_coupling_size_MHz": 2.63, "highest_NQR_line_MHz": 1.36}}}, "ground_state": {"method": "r²SCAN+rVV10", "program": "dft", "energy_above_hull_meV_per_atom": 0, "magnetic_order": "antiferromagnetic"}, "notes_on_the_results": {"notes": ["By Löwdin's projections, Mn's d orbitals hold 5.33 electrons, and dxy + dx²−y² − (dxz + dyz)/2 − dz² is +0.01, with z along the axis of Vzz. These counts move charge from anions to cations, so they compare only between sites with like neighbours, and to about 0.03 electron. A positive imbalance makes Vzz more positive, but uneven p orbitals, which aren't counted, often outweigh it.", "The remaining notes are on the crystal's structure and ground state.", "In rougher runs, whose k-points may differ, another magnetic order lies only 1.7 meV per Mn above the one that is given, and has a gap in r²SCAN+rVV10 that is about 0.3 eV narrower."]}, "run_times": {"this_property": ["r²SCAN+rVV10 single point with electric field gradients (44 atoms, 40 k-points, spin-polarised): 3.2 min on 16 vCPUs (Intel Xeon).", "r²SCAN+rVV10 single point (44 atoms, 40 k-points, spin-polarised): 2.8 min on 16 vCPUs (Intel Xeon).", "Together these used 96 vCPU-minutes."]}}